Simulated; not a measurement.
{"series": "on hydroxylated anatase TiO₂(001), with 4.7 terminal OH per nm²: M(NMe₂)₄ binds at O–H and loses NMe₂ as HNMe₂", "what_changes": "the central atom M", "about": "These values are gathered from the members' own records, and the series may have further members that aren't given here. A pair of members is compared in the methods that have both. The methods disagree on it if two put it in opposite orders, each by more than any stated margin, and it's otherwise too close to tell if one is within that margin. Signs are counted likewise. A percentage is null where the mean size is within the margin. Agreement between methods doesn't show that they're right.", "quantities": [{"quantity": "the largest rise on the whole way from the reactants to the products, any desorption included, in eV", "methods_and_checks": ["Plane-wave PAW DFT on slabs in the DFT code, with no zero-point terms. A learned potential proposed the structures, r²SCAN+rVV10 converged them, and any other method is a single point on those. This sort of step missed our check against measurements. Against 4 measured apparent activation energies, of silanes with silica's OH and of water with Al–CH₃, with zero-point terms added, r²SCAN+rVV10 was off by 0.27 eV on average (31% of their mean size), and too low in 2. On the same structures the error was 0.26 eV (30%) in HSE06-D3(BJ), 0.28 eV (33%) in rev-vdW-DF2, 0.48 eV (56%) in RPBE. Of 5 differences over 0.3 eV between those cases, r²SCAN+rVV10 had the right sign in 3, and was off by 0.45 eV (55%) on average. One reference was measured in supercritical CO₂, and one is our slope through two measured rates. No barrier of a metal precursor, or on a nitride, was checked. As a rough test of energies, one molecule's ligand exchanges in r²SCAN+rVV10 released this share of a whole cycle's measured heat, which includes the film's condensation: 72% for Al₂O₃. RPBE has no dispersion term, so can put a state that dispersion binds, as it does a large adsorbed molecule, far too high. The methods' agreement is therefore also counted without it."], "members": [{"member": "Hf", "note": "No saddle was found. Its own record lists a doubt.", "r²SCAN+rVV10": 0.6, "HSE06-D3(BJ)": 0.46, "rev-vdW-DF2": 0.47, "RPBE": 0.0}, {"member": "Sn", "note": "Other bonds changed too, so its value isn't this step's."}, {"member": "Ti", "note": "No saddle was found.", "r²SCAN+rVV10": 0.69, "HSE06-D3(BJ)": 0.54, "rev-vdW-DF2": 0.57, "RPBE": 0.01}, {"member": "Zr", "note": "Other bonds changed too, so its value isn't this step's."}], "agreement": {"margin": 0.03, "all methods but RPBE": {"on_each_member's_sign": {"agree": 2, "disagree": 0}, "on_each_pair's_order": {"agree": 1, "disagree": 0}}, "all methods": {"on_each_member's_sign": {"agree": 0, "disagree": 0, "too_close_to_tell": 2}, "on_each_pair's_order": {"agree": 0, "disagree": 0, "too_close_to_tell": 1}}, "HSE06-D3(BJ) against r²SCAN+rVV10": {"on_each_member's_sign": {"agree": 2, "disagree": 0}, "on_each_pair's_order": {"agree": 1, "disagree": 0}, "mean_difference": -0.145, "mean_absolute_difference_as_percent_of_the_mean_size": 22.5, "mean_absolute_difference_in_changes_between_members_as_percent_of_their_mean_size": 11.1}, "rev-vdW-DF2 against r²SCAN+rVV10": {"on_each_member's_sign": {"agree": 2, "disagree": 0}, "on_each_pair's_order": {"agree": 1, "disagree": 0}, "mean_difference": -0.125, "mean_absolute_difference_as_percent_of_the_mean_size": 19.4, "mean_absolute_difference_in_changes_between_members_as_percent_of_their_mean_size": 11.1}, "RPBE against r²SCAN+rVV10": {"on_each_member's_sign": {"agree": 0, "disagree": 0, "too_close_to_tell": 2}, "on_each_pair's_order": {"agree": 0, "disagree": 0, "too_close_to_tell": 1}, "mean_difference": -0.64, "mean_absolute_difference_as_percent_of_the_mean_size": 99.2, "mean_absolute_difference_in_changes_between_members_as_percent_of_their_mean_size": 88.9}}}, {"quantity": "the reaction energy, in eV", "methods_and_checks": ["Plane-wave PAW DFT on slabs in the DFT code, with no zero-point terms. A learned potential proposed the structures, r²SCAN+rVV10 converged them, and any other method is a single point on those. This sort of step missed our check against measurements. Against 4 measured apparent activation energies, of silanes with silica's OH and of water with Al–CH₃, with zero-point terms added, r²SCAN+rVV10 was off by 0.27 eV on average (31% of their mean size), and too low in 2. On the same structures the error was 0.26 eV (30%) in HSE06-D3(BJ), 0.28 eV (33%) in rev-vdW-DF2, 0.48 eV (56%) in RPBE. Of 5 differences over 0.3 eV between those cases, r²SCAN+rVV10 had the right sign in 3, and was off by 0.45 eV (55%) on average. One reference was measured in supercritical CO₂, and one is our slope through two measured rates. No barrier of a metal precursor, or on a nitride, was checked. As a rough test of energies, one molecule's ligand exchanges in r²SCAN+rVV10 released this share of a whole cycle's measured heat, which includes the film's condensation: 72% for Al₂O₃. RPBE has no dispersion term, so can put a state that dispersion binds, as it does a large adsorbed molecule, far too high. The methods' agreement is therefore also counted without it."], "members": [{"member": "Hf", "note": "Its own record lists a doubt. In RPBE another of its products lies lower.", "r²SCAN+rVV10": -1.86, "HSE06-D3(BJ)": -1.96, "rev-vdW-DF2": -1.61, "RPBE": -0.54}, {"member": "Sn", "note": "Other bonds changed too, so its value isn't this step's."}, {"member": "Ti", "r²SCAN+rVV10": -1.63, "HSE06-D3(BJ)": -1.77, "rev-vdW-DF2": -1.48, "RPBE": -0.71}, {"member": "Zr", "note": "Its own record lists a doubt.", "r²SCAN+rVV10": -2.17, "HSE06-D3(BJ)": -2.0, "rev-vdW-DF2": -1.54, "RPBE": 1.0}], "agreement": {"margin": 0.03, "all methods but RPBE": {"on_each_member's_sign": {"agree": 3, "disagree": 0}, "on_each_pair's_order": {"agree": 2, "disagree": 1}}, "all methods": {"on_each_member's_sign": {"agree": 2, "disagree": 1}, "on_each_pair's_order": {"agree": 0, "disagree": 3}}, "HSE06-D3(BJ) against r²SCAN+rVV10": {"on_each_member's_sign": {"agree": 3, "disagree": 0}, "on_each_pair's_order": {"agree": 3, "disagree": 0}, "mean_difference": -0.0233, "mean_absolute_difference_as_percent_of_the_mean_size": 7.2, "mean_absolute_difference_in_changes_between_members_as_percent_of_their_mean_size": 57.4}, "rev-vdW-DF2 against r²SCAN+rVV10": {"on_each_member's_sign": {"agree": 3, "disagree": 0}, "on_each_pair's_order": {"agree": 2, "disagree": 1}, "mean_difference": 0.343, "mean_absolute_difference_as_percent_of_the_mean_size": 18.2, "mean_absolute_difference_in_changes_between_members_as_percent_of_their_mean_size": 88.9}, "RPBE against r²SCAN+rVV10": {"on_each_member's_sign": {"agree": 2, "disagree": 1}, "on_each_pair's_order": {"agree": 0, "disagree": 3}, "mean_difference": 1.8, "mean_absolute_difference_as_percent_of_the_mean_size": 95.6, "mean_absolute_difference_in_changes_between_members_as_percent_of_their_mean_size": 416.7}}}]}